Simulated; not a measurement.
{"formula": "MnV2Cl6", "space_group": "C2/m", "property": "band gap", "method": {"name": "HSE06, without phonons or spin–orbit coupling", "program": "dft", "known_error": "In our tests on 44 magnetic insulators of 3d metals, HSE06 missed the measured gap, mostly an edge of absorption, by 0.7 eV on average, and was usually too wide."}, "notes": ["Whether the gap is direct is judged in the zone of the magnetic cell, which is twice as large as the crystal's primitive cell and folds its bands.", "Excitations within a partly filled d shell can absorb light far below this gap.", "The remaining notes are on the crystal's structure and ground state.", "r²SCAN+U+rVV10 can choose the wrong magnetic order, or give one to a crystal that really has none."], "structure": {"cell": {"a": 15.585, "b": 3.648, "c": 7.152, "beta": 102.83}, "sites": [["Mn", "2a", 0, 0, 0], ["V", "4i", 0.3323, 0, 0.6635], ["Cl", "4i", 0.167, 0, 0.097], ["Cl", "4i", 0.1685, 0, 0.5755], ["Cl", "4i", 0.4966, 0, 0.7527]], "relaxed_in": "r²SCAN+U+rVV10 (U = 1.7 eV on Mn and 1 eV on V)", "starting_structure": "a calculated one from the Alexandria database"}, "values": {"band_gap_eV": 3.68, "gap_type": "direct", "least_direct_gap_eV": 3.68, "sizes_of_the_largest_moments_within_atomic_spheres_μB": {"Mn": 4.49, "V": 2.49}}, "ground_state": {"method": "r²SCAN+U+rVV10", "program": "dft", "energy_above_hull_meV_per_atom": 1, "band_gap_eV": 2.87, "magnetic_order": "antiferromagnetic"}, "notes_on_the_results": {"notes": ["The remaining notes are on the crystal's structure and ground state.", "In rougher runs, whose k-points may differ, another magnetic order lies only 1.3 meV per Mn or V atom above the one that is given, and has a gap in r²SCAN+U+rVV10 that is about 0.4 eV wider."]}, "run_times": {"this_property": ["HSE06 single point with band energies (18 atoms, 24 k-points, bands at 3 k-points, spin-polarised): 33 s on 16 vCPUs (AMD EPYC)."]}}